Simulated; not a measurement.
{"formula": "RbCeTe2", "space_group": "R-3m", "property": "band gap and magnetic moments under pressure", "method": {"name": "r²SCAN+rVV10, from cells of slightly less and more volume with the shape and atoms relaxed, at 0 K", "program": "dft", "known_error": "In our tests of r²SCAN on nine mostly stiff crystals without moments, the gap's dE/d ln V was on average 1.0 eV from the measured one and its dE/dP 7 meV per GPa, though a soft crystal's error per GPa can be many times that, and those tests say nothing of a magnet's slopes."}, "notes": ["The slopes leave out spin–orbit coupling, which can change them.", "The remaining notes are on the crystal's structure and ground state.", "r²SCAN leaves the 4f electron of trivalent Ce at the Fermi level, which can make an insulator a metal. A partly filled 4f shell has several states in r²SCAN, and a calculation can end in one that is up to 0.1 eV per atom above the lowest.", "r²SCAN+rVV10 can choose the wrong magnetic order, or give one to a crystal that really has none."], "caution": "Some of these results are doubtful; see the notes after them.", "values": {"gap_slope_with_pressure_meV_per_GPa": -13.1, "gap_slope_with_log_volume_eV": 0.37, "least_direct_gap_slope_with_log_volume_eV": 0.37, "log_moment_slope_with_log_volume": 0.1, "hydrostatic_bulk_modulus_GPa": 28.6}, "structure": {"cell": {"a": 4.672, "c": 25.226}, "sites": [["Rb", "3a", 0, 0, 0], ["Ce", "3b", 0, 0, 0.5], ["Te", "6c", 0, 0, 0.236]], "relaxed_in": "r²SCAN+rVV10", "starting_structure": "a measured one from the Crystallography Open Database"}, "ground_state": {"method": "r²SCAN+rVV10", "program": "dft", "energy_above_hull_meV_per_atom": 0, "band_gap_eV": 1.01, "band_gap_with_spin_orbit_eV": 0.93, "magnetic_order": "antiferromagnetic"}, "notes_on_the_results": {"notes": ["With 2% less and more volume (steps of 0.02 in ln V), and the shape and atoms relaxed, in the same magnetic order, the pressure changes by +0.60 and −0.55 GPa, which is a bulk modulus of 28.6 GPa. Each 1% of volume changes a by 0.31% and c by 0.38%.", "The r²SCAN+rVV10 gap changes by −8 meV when squeezed and by +7 meV when stretched, so dE/d ln V is 0.37 eV and dE/dP is −13.1 meV per GPa.", "The gap stays direct, so the least direct gap has nearly the same slope.", "The integral of the spin density's size, which is 0.29 μB per atom, changes by −0.19% when squeezed and by +0.19% when stretched, so d ln m/d ln V is 0.10.", "A slope of under 1 eV in the volume is within the method's error, so even its sign is unsure.", "The remaining notes are on the crystal's structure and ground state.", "Beside the open 4f shell of trivalent Ce, the gap in r²SCAN+rVV10 usually opens at the 4f levels, and one of this size was typically a third of HSE06's in our tests."]}, "run_times": {"this_property": ["r²SCAN+rVV10 relaxation in a fixed cell, 7 runs (8 atoms, 128 k-points, spin-polarised): from 51 s (1 step) to 90 s (3 steps) on 16 vCPUs (AMD EPYC), summing to 8.3 min.", "r²SCAN+rVV10 single point with band energies, 3 runs (8 atoms, 128 k-points, spin-polarised): from 41 s to 47 s (both of those: bands at 50 k-points) on 16 vCPUs (AMD EPYC), summing to 2.2 min.", "Together these used 2.8 vCPU-hours."]}}